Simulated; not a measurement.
{"series": "B on C's site in 4H-SiC, at each charge, as a scatterer of heat", "what_changes": "the charge", "about": "These values are gathered from the members' own records, and the series may have further members that aren't given here. A pair of members is compared in the methods that have both. The methods disagree on it if two put it in opposite orders, each by more than any stated margin, and it's otherwise too close to tell if one is within that margin. Signs are counted likewise. A percentage is null where the mean size is within the margin. Agreement between methods doesn't show that they're right.", "quantities": [{"quantity": "the thermal resistivity that 1e20 defects per cm³ add at 300 K, in m K/kW", "methods_and_checks": ["Each value is from VASP's force constants in that method, our T-matrix for one defect, and phono3py's Boltzmann equation, with our own sum over the three lowest branches. HSE06 and PBEsol take part of their force constants from r²SCAN, so the three aren't independent. Scattering by free carriers is left out, and for dopants that give them the measured added resistivity is typically four times r²SCAN's. For other impurities r²SCAN's is typically off by a factor of 1.6, either way. Both missed our pass mark of 1.5. Defects nearly always lower the conductivity, so the tally of signs says little here."], "members": [{"member": "a charge of 0", "note": "It's rough in every method, for a reason that its own record gives. It's at 2a (0, 0, 0.1874).", "r²SCAN": 2.57, "HSE06": 3.79, "PBEsol": 2.05}, {"member": "a charge of −1", "note": "It's at 2a (0, 0, 0.1874).", "r²SCAN": 0.195, "HSE06": 0.204, "PBEsol": 0.237}], "agreement": {"all methods": {"on_each_member's_sign": {"agree": 2, "disagree": 0}, "on_each_pair's_order": {"agree": 1, "disagree": 0}}, "HSE06 against r²SCAN": {"on_each_member's_sign": {"agree": 2, "disagree": 0}, "on_each_pair's_order": {"agree": 1, "disagree": 0}, "mean_difference": 0.615, "mean_absolute_difference_as_percent_of_the_mean_size": 44.4, "mean_absolute_difference_in_changes_between_members_as_percent_of_their_mean_size": 51.0}, "PBEsol against r²SCAN": {"on_each_member's_sign": {"agree": 2, "disagree": 0}, "on_each_pair's_order": {"agree": 1, "disagree": 0}, "mean_difference": -0.239, "mean_absolute_difference_as_percent_of_the_mean_size": 20.3, "mean_absolute_difference_in_changes_between_members_as_percent_of_their_mean_size": 23.7}}}, {"quantity": "the fall in the conductivity, as a mean over directions, at 300 K with 1e20 defects per cm³, in per cent", "methods_and_checks": ["Each value is from VASP's force constants in that method, our T-matrix for one defect, and phono3py's Boltzmann equation, with our own sum over the three lowest branches. HSE06 and PBEsol take part of their force constants from r²SCAN, so the three aren't independent. Scattering by free carriers is left out, and for dopants that give them the measured added resistivity is typically four times r²SCAN's. For other impurities r²SCAN's is typically off by a factor of 1.6, either way. Both missed our pass mark of 1.5. Defects nearly always lower the conductivity, so the tally of signs says little here."], "members": [{"member": "a charge of 0", "note": "It's rough in every method, for a reason that its own record gives. It's at 2a (0, 0, 0.1874).", "r²SCAN": 51.4, "HSE06": 63.2, "PBEsol": 45.9}, {"member": "a charge of −1", "note": "It's at 2a (0, 0, 0.1874).", "r²SCAN": 7.4, "HSE06": 8.5, "PBEsol": 8.9}], "agreement": {"margin": 1.0, "all methods": {"on_each_member's_sign": {"agree": 2, "disagree": 0}, "on_each_pair's_order": {"agree": 1, "disagree": 0}}, "HSE06 against r²SCAN": {"on_each_member's_sign": {"agree": 2, "disagree": 0}, "on_each_pair's_order": {"agree": 1, "disagree": 0}, "mean_difference": 6.45, "mean_absolute_difference_as_percent_of_the_mean_size": 21.9, "mean_absolute_difference_in_changes_between_members_as_percent_of_their_mean_size": 24.3}, "PBEsol against r²SCAN": {"on_each_member's_sign": {"agree": 2, "disagree": 0}, "on_each_pair's_order": {"agree": 1, "disagree": 0}, "mean_difference": -2.0, "mean_absolute_difference_as_percent_of_the_mean_size": 11.9, "mean_absolute_difference_in_changes_between_members_as_percent_of_their_mean_size": 15.9}}}, {"quantity": "the guest's mean stiffness against being moved alone, as a change in per cent from that of the atom that it replaces", "methods_and_checks": ["Each value is from VASP's force constants in that method, our T-matrix for one defect, and phono3py's Boltzmann equation, with our own sum over the three lowest branches. HSE06 and PBEsol take part of their force constants from r²SCAN, so the three aren't independent. Scattering by free carriers is left out, and for dopants that give them the measured added resistivity is typically four times r²SCAN's. For other impurities r²SCAN's is typically off by a factor of 1.6, either way. Both missed our pass mark of 1.5."], "members": [{"member": "a charge of 0", "note": "It's rough in every method, for a reason that its own record gives. It's at 2a (0, 0, 0.1874).", "r²SCAN": -17.0, "HSE06": -20.0, "PBEsol": -11.0}, {"member": "a charge of −1", "note": "It's at 2a (0, 0, 0.1874).", "r²SCAN": 7.0, "HSE06": 6.0, "PBEsol": 7.0}], "agreement": {"margin": 2.0, "all methods": {"on_each_member's_sign": {"agree": 2, "disagree": 0}, "on_each_pair's_order": {"agree": 1, "disagree": 0}}, "HSE06 against r²SCAN": {"on_each_member's_sign": {"agree": 2, "disagree": 0}, "on_each_pair's_order": {"agree": 1, "disagree": 0}, "mean_difference": -2.0, "mean_absolute_difference_as_percent_of_the_mean_size": 16.7, "mean_absolute_difference_in_changes_between_members_as_percent_of_their_mean_size": 8.3}, "PBEsol against r²SCAN": {"on_each_member's_sign": {"agree": 2, "disagree": 0}, "on_each_pair's_order": {"agree": 1, "disagree": 0}, "mean_difference": 3.0, "mean_absolute_difference_as_percent_of_the_mean_size": 25.0, "mean_absolute_difference_in_changes_between_members_as_percent_of_their_mean_size": 25.0}}}]}